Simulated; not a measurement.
{"step": "SiBr2Cl2* → SiBr2Cl* + Cl*", "face": "tetragonal MoSi₂(112)", "about": "Part of a network of reactions for the thermal atomic layer deposition of MoSi2 on itself. The slab was cut from the crystal at rev-vdW-DF2's lattice (a = 3.215, c = 7.867 Å), and is 8.3 Å thick, with its lowest 57% of atoms held and Si outermost. In rev-vdW-DF2 it had the lowest surface energy of 19 endings of 9 low-index faces that aren't polar, each in its smallest cell, at chemical potentials midway between those of the film's equilibria with its two neighbouring solids. In rev-vdW-DF2's tests of this slab with Cl, CO and an adatom, a finer k-mesh than the energies' moved an energy of adsorption by up to 0.02 eV (1.8%), a wider cell (where the site was the same) by 0.03 eV (2.3%), and more held layers by 0.09 eV (7.4%), where the percentages are of those energies' mean size. Its outer atoms shift off their symmetric places, in patterns that lie within 0.02 eV a cell of one another. The film is taken to be this form of the crystal, though it may grow in another, or be amorphous.", "method": "Plane-wave PAW DFT in our DFT code. rev-vdW-DF2 made the structures and vibrations, from starts that learned potentials proposed, and r²SCAN+rVV10, optB88-vdW and RPBE are single points on those structures. optB88-vdW is close kin to rev-vdW-DF2, so their agreement shows little, and RPBE has no dispersion, so it binds large fragments too weakly. A star marks what is adsorbed. Each fragment is alone in its cell on a clean face, where a film that grows is crowded and rough. Energies are electronic, with no zero-point energy unless they say so. The slab is Mo24Si60, with its lowest 48 atoms held, in a cell of 1.24 nm² by 27.5 Å, with a dipole correction. Its k-mesh is 2×2 shifted for structures and 3×3 for energies, which are extrapolated from a Gaussian smearing of 0.2 eV. Each energy had a search for lower electronic states. rev-vdW-DF2's also tested for a magnet, and the other methods have spin only where it found one. Wavenumbers are with the slab held still, so by the reduced mass the stretch of a bond to one of its atoms is too low, by up to about half where that atom is much the lighter. Reactants and products are each at their lowest found, and apart, from runs that aren't among those timed here. For a metal complex that any cycle doses, a whole silane, H2, O2, O3 and N2O, that is only among the forms in which it lands from the gas. Free molecules and solids were relaxed in rev-vdW-DF2 too, in cells and meshes of their own, and each method has one cutoff for them and the slab. Atoms count as bonded within 1.22 times the sum of their covalent radii plus 0.1 Å, and hollows of different stacking aren't told apart.", "search": "The learned potential PET-MAD began 18 scans and 40 guesses with the bonds half made, and refined the lowest, which it also tried at 24 other places. Another learned potential climbed from 32 copies of the lowest tops. DFT tried 4 of the lowest paths, and a lower one may exist. Moves between sites and conformers are taken to be faster than the step. One calculator jumped between all these structures, which is the likely cause of any warning on its trajectory's energy.", "known_errors": ["Against 15 barriers of small molecules on Ru, Rh, Ir and NiAl, derived from measurements (three are those of functionals that match molecular beams, one of them RPBE), the mean absolute error was 0.41 eV (46% of the mean size) in rev-vdW-DF2, 0.50 (55%) in r²SCAN+rVV10, 0.35 (39%) in optB88-vdW and 0.16 (18%) in RPBE. On average rev-vdW-DF2 put the 7 from the gas 0.56 eV (77%) too low, the 5 splittings on the surface 0.29 eV (31%) too low and the 3 recombinations 0.28 eV (22%) too high. In rev-vdW-DF2, 29 differences between them of over 0.2 eV (0.87 on average) were 58% off, and 86% had the right sign. So rev-vdW-DF2 missed our pass mark (0.2 eV and 25%, with differences under 50% off and 85% right in sign). RPBE met it. Trends between faces are barely tested. No measured case had a halogen, a precursor or a large ligand, or was on Mo or a silicide.", "A random 162 steps were searched again on PET-MAD alone, about three times as hard and from another seed. In rev-vdW-DF2 its top was over 0.1 eV lower (about 14% of a typical barrier) in 24, and that much higher in 11. Only 10 of the lower ones were converged saddles that lead to the products, and those were at most 0.5 eV lower.", "As a test of the program alone, VASP made r²SCAN+rVV10 single points on the same structures for 1099 steps of smaller fragments without spin. Its barriers differed from our DFT code's by a mean 0.004 eV (0.6% of their mean size), and by at most 0.03."], "outcome": "The top is a saddle that was converged on DFT's forces, with a negative curvature along its mode. DFT relaxations from its two sides gave the structures before and after it. Those could stop at 0.05 eV/Å, so either may be a shelf and no true minimum.", "top_above_the_reactants_eV": {"rev-vdW-DF2": 0.67, "r²SCAN+rVV10": 0.93, "optB88-vdW": 0.68, "RPBE": 0.84, "range": "0.26 eV, 33% of their mean size (0.26 eV without RPBE)"}, "top_above_the_free_molecule_eV": {"rev-vdW-DF2": 0.18, "r²SCAN+rVV10": 0.42, "optB88-vdW": 0.08, "RPBE": 1.07, "range": "0.99 eV, 226% of their mean size (0.34 eV without RPBE)", "signs": "agree"}, "reaction_energy_eV": {"rev-vdW-DF2": -1.5, "r²SCAN+rVV10": -1.6, "optB88-vdW": -1.52, "RPBE": -1.4, "range": "0.20 eV, 13% of their mean size (0.10 eV without RPBE)", "signs": "agree"}, "rates": {"about": "By transition-state theory, at kT/h over the highest in free energy of the top and the two sides, with no tunnelling, diffusion or count of equivalent paths. Where two fragments meet, a constant is per site, and is to be multiplied by both coverages. The adsorbate's atoms vibrate harmonically on a rigid slab, with imaginary modes and those under 50 cm⁻¹ raised to that, which understates the entropy of what is loosely bound.", "°C": [200, 300, 400], "forward": {"rev-vdW-DF2_zero_point_change_to_the_top_eV": -0.05, "rev-vdW-DF2_prefactor_over_the_top_at_300_°C_per_s": "1.9e+13", "log10_rate_constant_per_s": {"rev-vdW-DF2": [6.6, 7.9, 8.7], "r²SCAN+rVV10": [3.8, 5.5, 6.7], "optB88-vdW": [6.5, 7.8, 8.6], "RPBE": [4.8, 6.4, 7.5], "range": [2.8, 2.4, 2.0], "range_without_RPBE": [2.8, 2.4, 2.0]}}, "backward": {"rev-vdW-DF2_zero_point_change_to_the_top_eV": -0.04, "rev-vdW-DF2_prefactor_over_the_top_at_300_°C_per_s": "1.7e+13", "log10_rate_constant_per_s": {"rev-vdW-DF2": [-9.6, -5.5, -2.7], "r²SCAN+rVV10": [-13.4, -8.7, -5.4], "optB88-vdW": [-9.8, -5.8, -2.9], "RPBE": [-10.3, -6.1, -3.2], "range": [3.8, 3.2, 2.7], "range_without_RPBE": [3.8, 3.2, 2.7]}}, "from_the_gas": {"about": "Of an ideal gas that is trapped at every collision, and then either leaves or takes this step, on 15 sites a nm².", "collisions_per_site_and_s_at_10_Pa": [5000.0, 4600.0, 4200.0], "log10_chance_per_collision": {"rev-vdW-DF2": [-5.7, -5.2, -4.8], "r²SCAN+rVV10": [-8.3, -7.3, -6.6], "optB88-vdW": [-4.7, -4.3, -4.1], "RPBE": [-15.2, -13.0, -11.5], "range": [10.5, 8.7, 7.4], "range_without_RPBE": [3.6, 3.0, 2.5]}}}, "in_rev-vdW-DF2": {"apart": {"SiBr2Cl2*": "no bond to the slab", "Cl*": "Cl to 1 Si", "SiBr2Cl*": "Si to 1 Si"}, "along_the_path": {"before": {"eV_against_the_top_on_the_structures_mesh": -0.7, "parting_Si2–Cl3_Å": 2.05, "bonded": "no bond to the slab"}, "top": {"eV_against_the_top_on_the_structures_mesh": 0.0, "parting_Si2–Cl3_Å": 2.37, "bonded": "Cl to 1 Si; Br to 1 Si"}, "after": {"eV_against_the_top_on_the_structures_mesh": -1.49, "parting_Si2–Cl3_Å": 3.83, "bonded": "Si to 1 Si; Cl to 1 Si; Br to 1 Si"}}, "at_the_top": {"bonds_to_the_slab_Å": {"Cl3–Si(s)": [2.42], "Br4–Si(s)": [2.69]}, "own_bonds_Å": {"Cl1–Si2": 2.1, "Si2–Cl3": 2.37, "Si2–Br4": 2.39, "Si2–Br5": 2.26}, "bader_charge_e": -0.53, "bader_charges_e": {"Cl1": -0.69, "Si2": 1.87, "Cl3": -0.6, "Br4": -0.51, "Br5": -0.61}, "work_function_eV": {"clean": 4.58, "with_it": 4.9}, "largest_move_of_a_slab_atom_Å": 0.08, "wavenumbers_cm-1": "183i 18 21 28 34 49 64 81 102 113 138 160 278 372 481", "structure_Å": "Cl1 0.00 0.00 5.73; Si2 0.32 -0.23 3.67; Cl3 2.23 -0.83 2.40; Br4 -0.12 1.89 2.67; Br5 -1.31 -1.58 2.85; Si(s) 2.79 -1.19 0.07; Si(s) -0.39 1.99 -0.01"}}, "notes": ["SiBr2Cl2* is taken as it lands from the gas, with no full bond from its Si to the slab. A form with one may be much lower, and may be the one in which it lands on another face.", "In RPBE the reactant lies above the free molecule at this structure, so that method's rates here mean little."], "run_times": ["a search for a fragment's poses with the learned potential PET-MAD (89 atoms): 550 s on 16 vCPUs (AMD EPYC).", "a search for a step's saddles with the learned potential PET-MAD (89 atoms): 2,032 s on 16 vCPUs (AMD EPYC).", "rev-vdW-DF2 search for a saddle and its ends in our DFT code, with the learned potential PET-MAD choosing the steps, 2 runs (89 atoms): 613 to 1,970 s each on 16 vCPUs (AMD EPYC).", "rev-vdW-DF2 relaxation of a slab in our DFT code (84 atoms): 23 s on 16 vCPUs (AMD EPYC).", "rev-vdW-DF2 single point on a slab in our DFT code, with a search for lower electronic states, 3 runs (84 to 89 atoms): 18 to 290 s each on 16 vCPUs (AMD EPYC).", "r²SCAN+rVV10 single point on a slab in our DFT code, with a search for lower electronic states, 2 runs (84 to 89 atoms): 123 to 182 s each on 16 vCPUs (AMD EPYC).", "optB88-vdW single point on a slab in our DFT code, with a search for lower electronic states, 2 runs (84 to 89 atoms): 34 to 42 s each on 16 vCPUs (AMD EPYC).", "RPBE single point on a slab in our DFT code, with a search for lower electronic states, 2 runs (84 to 89 atoms): 23 to 42 s each on 16 vCPUs (AMD EPYC).", "searches for saddles and their ends with a learned potential, and not DFT (89 atoms): 8 s on one shared H100.", "rev-vdW-DF2 force constants of an adsorbate by finite differences in our DFT code (89 atoms): 545 s on 16 vCPUs (AMD EPYC)."]}